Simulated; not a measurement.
{"formula": "Li2PbCl4", "space_group": "I-42d", "property": "orbital make-up of the electronic states", "method": {"name": "r²SCAN, with Löwdin's projections of the states", "program": "our DFT code", "known_error": "In our tests on 61 crystals, our DFT code and VASP agreed within 0.05 eV on a centre and 1 point on a share nine times in ten, but another choice of orbitals often changes a share by 10 to 60% of itself, and typically moves a centre by 0.1 eV, or by 0.3 for an early metal's d and 0.7 for a metal's p."}, "notes": ["Our DFT code projects the states on free atoms' orbitals, made orthogonal by Löwdin's method, and our own script averages over energy, so counts and shares are approximate.", "A shell's centre is the mean energy of the middle 80% of its filled states, over all its element's atoms, and its marks are the means around their 10% and 90% points. Its count includes its share of the bonds, so a formally empty shell has one too.", "Energies are from the valence-band top, and states are counted down to −17 eV. A shell may have gaps between its marks, so its centre is a mean and needn't be a level. Weight in a distant band can pull a mark far out, and the centre too.", "The shares of the highest filled and the lowest empty state are means over any states that are degenerate with them. Those within 0.3 eV can differ, since a flatter band nearby can outweigh that state.", "The rest of the states lies in shells that aren't named, such as most elements' outer s, or in no orbital, as between the atoms. Most metals' empty p shells aren't projected on, so their neighbours' counts and shares take in part of that weight.", "These states are calculated without spin–orbit coupling, which would split Pb 6p.", "The remaining notes are on the crystal's structure and ground state.", "Without spin–orbit coupling, the gap in r²SCAN of a halide of Tl or Pb is typically about 10% too narrow.", "With spin–orbit coupling a gap in r²SCAN is usually too narrow, so it needn't be nearer the real one than the gap without."], "values": {"filled_shells": {"Pb 6s": {"electrons_per_atom": 2.0, "centre_eV": -5.75, "lower_mark_eV": -7.0, "upper_mark_eV": -0.4}, "Pb 6p": {"electrons_per_atom": 1.2, "centre_eV": null, "lower_mark_eV": null, "upper_mark_eV": -1.6}, "Cl 3p": {"electrons_per_atom": 5.6, "centre_eV": -1.56, "lower_mark_eV": -2.8, "upper_mark_eV": -0.6}}, "shares_within_0.3_eV_of_the_valence_band_top_percent": {"Cl 3p": 83, "Pb 6s": 15, "the rest": 1}, "shares_within_0.3_eV_of_the_conduction_band_bottom_percent": {"Pb 6p": 82, "Cl 3p": 7, "the rest": 11}, "shares_of_the_highest_filled_state_percent": {"Cl 3p": 83, "Pb 6s": 17, "the rest": 1}, "shares_of_the_lowest_empty_state_percent": {"Pb 6p": 86, "Cl 3p": 6, "the rest": 8}}, "structure": {"cell": {"a": 9.168, "c": 7.803}, "sites": [["Li", "8d", 0.4342, 0.25, 0.125], ["Pb", "4a", 0, 0, 0], ["Cl", "16e", 0.0274, 0.6954, 0.9098]], "relaxed_in": "r²SCAN", "starting_structure": "a calculated one from the Alexandria database"}, "ground_state": {"method": "r²SCAN", "program": "our DFT code", "energy_above_hull_meV_per_atom": 38, "magnetic_order": "none"}, "notes_on_the_results": {"notes": ["Part of Pb 6p lies far down, among the s bands, which pull its lower mark down to −13.8 eV, and can pull its centre too, which comes out at −4.03 eV, so neither is given as a value."]}, "run_times": {"this_property": ["Our DFT code, r²SCAN single point with density of states (14 atoms, 5×5×5 k-mesh, 10×10×10 k-mesh for the density of states): 36 s on 16 vCPUs (Intel Xeon)."]}}